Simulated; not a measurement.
{"formula": "PbIn2UBr8", "space_group": "P-1", "property": "magnetic ordering temperature, exchange couplings and magnons", "method": {"name": "r²SCAN+U (U = 1 eV on uranium) fit to collinear orders' energies, with a classical Monte Carlo", "program": "The DFT code and UppASD 6.0.2", "known_error": "Our tests had too few crystals with such spins to give its error."}, "notes": ["These values belong to the calculated collinear order, which may well not be the real one, and another order would have others.", "The couplings are from the energies of collinear orders, with the relaxed crystal held. 14 runs were made, in cells of up to 24 atoms. The k-meshes have 12 to 18 points.", "The Curie–Weiss temperature is much rougher than an ordering temperature, and can have the wrong sign where couplings compete.", "With the same couplings, quantum spins S would have mean-field and Curie–Weiss temperatures (S + 1)/S times as large as these classical ones.", "With a U the couplings and magnons may still be too strong. Classical spins order too low, which can hide that in the temperature.", "The remaining notes are on the crystal's structure and ground state.", "The ground state's moments on uranium are the spins alone, without the orbital moments that spin–orbit coupling brings. The real moments on uranium, and their order, may be quite different, or they may vanish.", "An order of f orbitals can distort a crystal far more here than it really does.", "In our tests on UO₂, CeO₂ and CeF₃, the gap in r²SCAN+U was about 1 to 3 eV too narrow (against the measured gaps in Chen and Kaltsoyannis, J. Phys. Chem. C 126, 11426, 2022; Lukens et al., Chemical Science, 2023; and Itoh et al., Journal of Luminescence, 2009).", "r²SCAN+U can choose the wrong magnetic order, or give one to a crystal that really has none."], "caution": "Some of these results are doubtful; see the notes after them.", "structure": {"cell": {"a": 7.279, "b": 7.974, "c": 8.861, "alpha": 75.4, "beta": 73.37, "gamma": 74.83}, "sites": [["Pb", "1a", 0, 0, 0], ["In", "2i", 0.4393, 0.38, 0.2684], ["U", "1b", 0, 0, 0.5], ["Br", "2i", 0.17, 0.6484, 0.5546], ["Br", "2i", 0.2224, 0.6262, 0.0245], ["Br", "2i", 0.2519, 0.0713, 0.6562], ["Br", "2i", 0.2597, 0.062, 0.1916]], "relaxed_in": "r²SCAN+U (U = 1 eV on uranium)", "starting_structure": "a calculated one from the Alexandria database"}, "values": {"curie_temperature_K": null}, "ground_state": {"method": "r²SCAN+U", "program": "dft", "energy_above_hull_meV_per_atom": 61, "magnetic_order": "ferromagnetic", "kind_of_order_is_decided_in_this_method": false}, "notes_on_the_results": {"notes": ["The fit is too poor for any of the figures below to be given as a value. Such a misfit comes from couplings of more than two spins, from orbitals that are filled differently in different orders, or from longer couplings than could be fitted.", "They are fitted to E = −Σ J e·e over pairs of unit vectors, so a positive J favours parallel spins. There are 4 couplings, out to 9.3 Å, which take in those of longer bonds. Of the couplings, 1 is too small to tell from none, and taken as none. The fit misses the energies by 0.01 meV per spin, where those energies span 0.14 meV per spin. The spins are U 2.0 μB, by the orders' net moments. Spin–orbit coupling is left out, and the functional describes the f moments of U badly, so what follows may be far from the truth.", "The chief couplings in meV, each with the first atom's number of such neighbours: U–U +0.03 (2 at 7.28 Å), +0.02 (2 at 7.97 Å), −0.03 (2 at 9.28 Å).", "All of one atom's couplings add up to: U +0.03 meV.", "Cooled in UppASD, the model ends in a spiral or canted state, 0.03 meV per spin below this order. That gain is 64.8% of the cooled state's energy. In that state the U–U pairs at 7.97 Å that are parallel in this order have a mean cosine of −0.31, and the U–U pairs at 9.28 Å that are parallel in this order have a mean cosine of −0.85.", "In a classical Monte Carlo (UppASD) the cooled state orders at 0.09 K, against 0.36 K in mean field. That state isn't the collinear order that was calculated. In one direction its order has next to no stiffness, since its layers or chains are hardly coupled or since couplings cancel, and a lone layer or chain of such spins never quite orders. So the Monte Carlo's figure is only an estimate: the temperature at which the order spreads across the finite sample that was simulated, or across one of its layers. Whether and where the real crystal orders would depend on its anisotropy and on quantum fluctuations, which are left out. The Curie–Weiss temperature is +0.13 K for these classical spins.", "The remaining notes are on the crystal's structure and ground state.", "The crystal's relaxation moved far from the starting structure.", "The crystal's relaxation began in space group P2/m with 12 atoms in the primitive cell, and didn't keep that symmetry.", "The magnetic order is undecided, since the lowest states are too close to rank with confidence. The spins lie 7.3 Å or more apart and hardly couple, so they would be paramagnetic at all but the lowest temperatures."]}, "run_times": {"this_property": ["r²SCAN+U single point, 14 runs (24 atoms, spin-polarised): from 22 s (12 k-points) to 1.7 min (18 k-points) on 16 vCPUs, summing to 14 min.", "UppASD, classical Heisenberg Monte Carlo temperature scan with the model's ground state (1 spin and 3 couplings per cell, supercells of some thousands of spins): 36 s on 16 vCPUs (AMD EPYC).", "Together these used 3.8 vCPU-hours."]}}